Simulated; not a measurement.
{"formula": "Cu2MnSnS4", "space_group": "I-42m", "property": "core-level shift in X-ray photoemission", "of": {"line": "Mn 2p", "reference": "ferromagnetic MnP, in space group 62"}, "method": {"name": "r²SCAN without spin–orbit coupling, with a core electron lifted to the lowest empty level on one atom in a supercell of 48 atoms, and the valence electrons relaxed (ΔSCF). Our own script subtracts the reference crystal's result", "program": "VASP 6.6.1, with our DFT code and pydefect 0.10.1 for a charged supercell's images", "known_error": "Our only tests on magnets were ten lines of Fe, Co, Ni, NiO, Co₃Sn₂S₂, CuBi₂O₄ and VN (to which r²SCAN gives moments), of which divalent Cu's lay 1.9 eV below the measured one with the electron lifted as here, and the others from 0.7 below to 0.4 above, while in ionic oxides without moments most lines were about 1 eV too high."}, "notes": ["Counted from the valence band's top, as the known error's measurements of such crystals are too, a shift tells as much of that top as of the atom's charge. Counted from the Fermi level, as most spectra are, the line would lie higher by up to that top's real distance from the conduction band. The top is r²SCAN's, whose error differs between kinds of state, so a small shift between two crystals with unlike tops may be the functional's.", "A positive shift is a higher binding energy than the reference's. The initial-state part is from the level's depth in the ground state, and the screening part is positive where the hole is screened less well than in the reference. Satellites, vibrations and surfaces are left out.", "The reference was calculated at its measured structure.", "The remaining notes are on the crystal's structure and ground state.", "r²SCAN can choose the wrong magnetic order, or give one to a crystal that really has none."], "caution": "Some of these results are doubtful; see the notes after them.", "structure": {"cell": {"a": 5.485, "c": 10.806}, "sites": [["Cu", "4d", 0, 0.5, 0.25], ["Mn", "2a", 0, 0, 0], ["Sn", "2b", 0, 0, 0.5], ["S", "8i", 0.2482, 0.2482, 0.1349]], "relaxed_in": "r²SCAN", "starting_structure": "a calculated one from the Materials Project"}, "values": {"binding_energy_from_the_valence_band_top_eV": 639.16, "binding_energy_shift_eV": 0.46, "initial_state_part_eV": -0.66, "screening_part_eV": 1.12, "counted_from": "the valence band's top", "reference_counted_from": "the Fermi level"}, "ground_state": {"method": "r²SCAN", "program": "our DFT code", "energy_above_hull_meV_per_atom": 8, "magnetic_order": "antiferromagnetic"}, "notes_on_the_results": {"notes": ["The spins were started in the crystal's antiferromagnetic order. The calculated moment on Mn, if it is real, would split the line into a multiplet. That is left out, since the level is averaged over both spins, so a spectrum's tallest peak may lie elsewhere. The hole changes its atom's valence moment from 4.2 to 3.3 μB. A real line then has satellites, and this is the energy of its best screened part.", "In r²SCAN, whose gaps are usually too narrow, the hole pulls an empty level down to the valence band, and electrons fall into it. That makes the energy less sure than usual. With the core electron taken out, the supercell's charge then spreads through that band, and a point charge's correction for its periodic images doesn't apply. So the energy is a neutral supercell's, in which the core electron stays, and which has no such correction. That stands for photoemission with the lowered level filled, since taking an electron from the valence band's top, far from the hole, costs nothing on this scale. If a real hole pulls such a level down too, its line has satellites, and this is the energy of its best screened part.", "In the reference, the hole changes its atom's moment from 1.9 to 0.3 μB, which is part of the screening there.", "The level's depth is from the crystal's own cell, and the screening part from two runs of the supercell with the same settings, with the hole and without. There the hole's atom is a species of its own, and the others may have softer PAW files. The neutral supercell was run beside a charged one, and is taken since its energy is lower than that one's with the correction. Its valence band's top is placed by a further run of the crystal's own cell, with the other atoms' PAW files.", "The remaining notes are on the crystal's structure and ground state.", "Without a U, the gap in r²SCAN of a compound with moments on an open d shell can be several times too narrow."]}, "run_times": {"this_property": ["Our DFT code, PBEsol+U DFPT permittivity and Born charges with their ground state (16 atoms, 120 k-points, 240-point k-mesh for the density and further k-points of its own for the field's response, spin-polarised): 3.8 min on 32 vCPUs (AMD EPYC).", "pydefect, image-charge correction: 2 s on 4 vCPUs (Intel Xeon).", "Its runs, timed or not, include those on its reference."]}}